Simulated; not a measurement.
{"formula": "InAsS4", "space_group": "I-4", "property": "point defect", "of": {"defect": "Cr on In's site"}, "method": {"name": "r²SCAN+rVV10 supercell at one k-point, searched from several starting structures in PBEsol, corrected for its size, and set against HSE06's band edges", "program": "VASP 6.6.1, with our DFT code for the band edges and the permittivity, and pydefect 0.10.1 for the correction", "known_error": "Twenty-nine levels of Ti to Cu, nearly all in tetrahedral semiconductors, were 0.2 eV from measured ones on average, but both in gaps of over 3.5 eV were 0.8 too high; formation energies were 0.5 eV off for Schottky and Frenkel pairs, nearly all in halides, and a like calculation of neutral oxygen vacancies was 0.8 eV off."}, "notes": ["Charges from +3 to −3 were calculated, in a supercell of 48 atoms whose images lie 11.4 Å apart. There, at one mean-value k-point, away from Γ, VASP relaxed 40 defect structures with PBEsol, and then, with r²SCAN+rVV10, the best at each charge that the defect held. A relaxation stops, often at its first step in the second functional, once it is predicted to gain under 4 meV more in the first or 8 meV in the second, and that gain is counted. One that runs out of steps may have up to 50 meV left. The size correction (after Kumagai and Oba) uses a static permittivity of 8.3 to 10.5 by axis.", "The remaining notes are on the crystal's structure and ground state.", "The gap in r²SCAN+rVV10 is typically 20 to 30% too narrow, by our tests."], "caution": "Some of these results are doubtful; see the notes after them.", "values": {"host_band_gap_eV": 2.94, "stable_charges": [2, 1, 0, -1, -3], "further_charges_may_be_stable": true, "transition_levels": [{"charges": "+2/+1", "above_valence_band_eV": 0.06, "below_conduction_band_eV": 2.88}, {"charges": "+1/0", "above_valence_band_eV": 0.93, "below_conduction_band_eV": 2.01}, {"charges": "0/-1", "above_valence_band_eV": 1.91, "below_conduction_band_eV": 1.03}, {"charges": "-1/-3", "above_valence_band_eV": 2.89, "below_conduction_band_eV": 0.05}], "formation_energy_with_fermi_level_at_valence_band_top_eV": {"+3": 0.86, "+2": 0.26, "+1": 0.32, "0": 1.24, "-1": 3.15, "-2": 6.17, "-3": 8.93}, "formation_energy_with_fermi_level_in_mid_gap_eV": 1.24, "growth_for_these_energies": {"favours_the_defect": "most", "chemical_potentials_from_elements_at_0_K_eV": {"Cr": -2.65, "In": -1.93}, "in_equilibrium_with": ["the phases into which the crystal would decompose, in its place", "solid In₂S₃ from the Materials Project", "solid Cr₂S₃ from the Materials Project"]}, "unpaired_electrons": {"+2": 1, "+1": 2, "0": 3, "-1": 4, "-3": 0}, "capture_of_a_carrier": {"charge_before": -1, "captures": "hole", "zero_phonon_line_eV": 1.91, "relaxation_energy_eV": 0.52, "mean_phonon_energy_meV": 28, "huang_rhys_factor": 18.9, "classical_barrier_to_nonradiative_capture_eV": 0.92, "emission_peak_if_radiative_eV": 1.39, "emission_width_at_300_K_eV": 0.4}}, "structure": {"cell": {"a": 5.703, "c": 9.33}, "sites": [["In", "2a", 0, 0, 0], ["As", "2c", 0, 0.5, 0.25], ["S", "8g", 0.2063, 0.2518, 0.3744]], "relaxed_in": "r²SCAN+rVV10", "starting_structure": "a calculated one from the Alexandria database"}, "ground_state": {"method": "r²SCAN+rVV10", "program": "our DFT code", "energy_above_hull_meV_per_atom": 84, "magnetic_order": "none"}, "notes_on_the_results": {"notes": ["Aligned by the mean electrostatic potential, HSE06's valence-band top lies 0.43 eV below r²SCAN+rVV10's, and its conduction-band bottom 0.36 eV above r²SCAN+rVV10's, whose gap is 2.15 eV with the supercell's settings. Unless it is said below, a deep level stays put while those edges move, so its depth changes by that edge's shift.", "The level (−1/−3) takes more than one electron at once (negative U), and there the charge −2 lies 0.13 eV higher.", "At a charge of +2, with one unpaired electron and 69% of the atoms' spin on one Cr, it has 4 S at 2.14 Å, where In had 4 S at 2.49 Å. At a charge of +1, with two unpaired electrons and 84% of the atoms' spin on one Cr, it has 4 S at 2.18 Å, where In had 4 S at 2.49 Å. At a charge of 0, with three unpaired electrons and 90% of the atoms' spin on one Cr, it has 4 S at 2.28 to 2.32 Å, where In had 4 S at 2.49 Å, and lies 0.3 Å off the site. At a charge of −1, with four unpaired electrons and 92% of the atoms' spin on one Cr, it has 4 S at 2.39 Å, where In had 4 S at 2.49 Å. At a charge of −3, it has 4 S at 1.99 to 2.24 Å, where In had 4 S at 2.49 Å, and lies 0.5 Å off the site, and 2 S atoms have moved 1.1 to 1.5 Å off their sites, and two S have formed a bond of 2.08 Å.", "These energies put the crystal 84 meV per atom above its competing phases of other formulas, so it is taken as level with them, which narrows the chemical potentials' range or fixes them.", "At a charge of −1 the defect can capture a hole from the valence-band top, which frees 1.91 eV. The atoms then move, by 4.3 amu^½ Å in mass-weighted distance, and give 0.52 eV to phonons, so the emission peaks at 1.39 eV. Of that relaxation, 0.13 eV is the correction for the cell's size, mostly for the ions' polarisation beyond it. The motion and its forces are only those within the cell. By the forces that set off that motion, the phonons' mean energy is 28 meV, and so the Huang–Rhys factor is 19. That makes the band 0.28 eV wide at half its height in the cold, and 0.40 eV at 300 K. The two states' parabolas cross 0.92 eV up, which is the classical barrier to capture without light. Any error in HSE06's gap passes into these energies. Stiff modes rule the phonons' mean energy, so the Huang–Rhys factor is a lower bound. This isn't the light of a transition within Cr's own d or f shells, which wasn't calculated. In our tests in GaN, this method's emission peaks were 0.15 to 0.9 eV too low.", "At a charge of −3 at least one starting structure didn't settle, or rearranged the whole cell, and is left out. Where Cr has a partly filled d or f shell, its levels are less sure, since r²SCAN misplaces such a shell. At a charge of +3 a state with two unpaired electrons lay lowest in PBEsol, but had some of its charge in a band. So the one that was kept, with no unpaired electrons, may be an excited state, and that charge more stable than it seems. That near the valence-band top, and at so high a charge, (+2/+1) may not lie in the gap at all, given the error of the correction for the cell's size. That near the conduction-band bottom, and at so high a charge, (−1/−3) may not lie in the gap at all, given the error of the correction for the cell's size.", "No growth is in equilibrium with so unstable a crystal. Its own atoms' chemical potentials are on average 0.08 eV higher than those that are used, and one element's may be many times that, which would shift the formation energies, but not the levels.", "At a charge of +3, where it isn't stable, the last carriers may be the band's own, which only so small a cell holds near the defect. The level (+2/+1) lies inside r²SCAN's own valence band, and would leave the gap if it moved with that edge to HSE06's. The level (−1/−3) lies inside r²SCAN's own conduction band, and would leave the gap if it moved with that edge to HSE06's. Only the nearest neighbours are listed, so longer bonds may be left out. HSE06 often makes so wide a gap too narrow, by a few tenths of an eV or, in the widest, by over 2 eV, so levels may lie further from one edge or both than is given, and one just inside the true gap may be missed. The edges' error also passes into the formation energies of charged states, and of those with a shallow or localised carrier."]}, "run_times": {"this_property": ["Our DFT code, r²SCAN single point, 2 runs (6 atoms): 6 s (4×4×4 k-mesh) and 8 s (245 k-points) on 4 vCPUs.", "Our DFT code, r²SCAN single point with band energies, 2 runs (6 atoms, 4×4×4 k-mesh): 6 s (bands at 18 k-points) and 12 s (bands at 81 k-points) on 4 vCPUs (Intel Xeon 6975P-C).", "Our DFT code, HSE06 single point with band energies (6 atoms, 4×4×4 k-mesh, bands at 2 k-points): 19 s on 16 vCPUs (AMD EPYC).", "Our DFT code, r²SCAN single point with band energies (6 atoms, 5×5×5 k-mesh, bands at 4 k-points): 7 s on 4 vCPUs (AMD EPYC).", "Our DFT code, r²SCAN DFPT Γ-point phonons, permittivity and Born charges with their ground state (6 atoms, 5×5×5 k-mesh, further k-points of its own for the field's response): 26 s on 4 vCPUs (Intel Xeon 6975P-C).", "pydefect, finite-size charge corrections, 46 runs: 2 to 4 s each on 4 vCPUs, summing to 2.0 min.", "Its runs, timed or not, include those on the perfect crystal, and any on an element, but not those behind its hull of competing phases."]}}